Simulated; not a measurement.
{"formula": "BaZnMo2O8", "space_group": "P-3m1", "property": "lattice thermal conductivity", "of": {"temperature_K": 300}, "method": {"name": "harmonic phonons by finite displacements in r²SCAN", "program": "Our DFT code for the forces and phonopy 4.13 for the interpolation, with our own scripts for the force constants and sums", "known_error": "In our tests of r²SCAN, 11 of 136 crystals with a measured structure had an imaginary mode, and in 7 crystals whose lowest mode was at 20i to 73i cm⁻¹, VASP's lay within 9 cm⁻¹ of it."}, "notes": ["The remaining notes are on the crystal's structure and ground state.", "In a wide-gap oxide of Ti, V, Nb, Ta, Mo or W, the gap in r²SCAN is typically 0 to 15% below the measured edge of absorption, by our tests."], "caution": "Some of these results are doubtful; see the notes after them.", "values": {"conductivity_W_per_m_K": null}, "structure": {"cell": {"a": 5.728, "c": 7.118}, "sites": [["Ba", "1a", 0, 0, 0], ["Zn", "1b", 0, 0, 0.5], ["Mo", "2d", "1/3", "2/3", 0.2471], ["O", "2d", "1/3", "2/3", 0.0014], ["O", "6i", 0.1626, 0.8374, 0.3195]], "relaxed_in": "r²SCAN", "starting_structure": "a calculated one from the Alexandria database"}, "ground_state": {"method": "r²SCAN", "program": "our DFT code", "energy_above_hull_meV_per_atom": 33, "magnetic_order": "none"}, "notes_on_the_results": {"notes": ["No conductivity was calculated, since the Boltzmann equation needs every phonon to be real.", "There are imaginary modes at 2 of the 4 wavevectors that were calculated. The lowest calculated mode is 48i cm⁻¹ at A. It has 55% of its kinetic energy on Ba and 42% on O, and moves the atoms mostly perpendicular to c. O moves furthest. So the crystal would distort at 0 K, unless zero-point motion prevents it. Heat can make such a structure stable, which harmonic phonons can't show."]}, "run_times": {"this_property": ["Our DFT code, r²SCAN single point, 13 runs (12 atoms, 4×4×4 k-mesh): 8 to 14 s each on 4 vCPUs (AMD EPYC), summing to 2.7 min.", "Our DFT code, r²SCAN single point, 29 runs (24 atoms, 32 k-points): 5 to 13 s each on 16 vCPUs (AMD EPYC), summing to 4.7 min.", "Our DFT code, r²SCAN DFPT permittivity and Born charges with their ground state (12 atoms, 4×4×4 k-mesh, further k-points of its own for the field's response): 8 s on 16 vCPUs (AMD EPYC).", "phonopy, phonon spectrum and thermal properties from given force constants (12 atoms): 5 s on 4 vCPUs (AMD EPYC).", "phonopy, phonon density of states from given force constants (12 atoms): 3 s on 4 vCPUs (AMD EPYC).", "Together these used 89 vCPU-minutes."]}}